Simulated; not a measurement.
{"series": "Ions by the loss of O from MO(OH)2, in the gas", "what_changes": "the central atom, M", "about": "These values are gathered from the members' own records, and the series may have further members that aren't given here. A pair of members is compared in the methods that have both. The methods disagree on it if two put it in opposite orders, each by more than any stated margin, and it's otherwise too close to tell if one is within that margin. Signs are counted likewise. A percentage is null where the mean size is within the margin. Agreement between methods doesn't show that they're right.", "quantities": [{"quantity": "the threshold at 0 K of dissociative attachment, with the electron on what is lost, in eV"}, {"quantity": "the threshold at 0 K of dissociative ionisation, in eV", "methods_and_checks": ["A threshold is the least energy that an electron has to bring for the parts at rest, with no barrier or resonance calculated, and a negative one means that the step gives out energy. Single points in PySCF, in a triple-zeta basis with diffuse functions (quadruple zeta for CCSD(T)), on ωB97X-D3(BJ) structures, with a shared spin–orbit shift and, unless the value is vertical, zero-point energy. A member may never have been made. Each ion has the lowest form that any start reached. Other isomers weren't searched for, and may lie lower. The check that follows covers only the members that are marked as within it. On 16 measured thresholds of dissociative ionisation (of halomethanes, three hydrides and three carbonyls), ωB97M-V is off by a mean of 0.25 eV (2.1%), which passes the limit of 3% that was set beforehand, as do its trends."], "members": [{"member": "e⁻ + ZrO(OH)2 → Zr(OH)2⁺ + O + 2 e⁻", "ωB97M-V": 13.56, "PBE0-D3(BJ)": 13.43, "r²SCAN-D4": 13.6, "B2GP-PLYP-D3(BJ)": 13.71, "CCSD(T)": 13.75}, {"member": "e⁻ + HfO(OH)2 → Hf(OH)2⁺ + O + 2 e⁻", "ωB97M-V": 13.44, "PBE0-D3(BJ)": 13.27, "r²SCAN-D4": 13.53, "B2GP-PLYP-D3(BJ)": 13.49, "CCSD(T)": 13.53}, {"member": "e⁻ + VO(OH)2 → V(OH)2⁺ + O + 2 e⁻", "note": "ωB97M-V is 0.60 eV from CCSD(T) for this value, so the main value is unsure. CCSD(T) is unsure, since its triples move it by 1.00 eV for this value.", "ωB97M-V": 13.32, "PBE0-D3(BJ)": 13.33, "r²SCAN-D4": 14.16, "B2GP-PLYP-D3(BJ)": 13.85, "CCSD(T)": 13.92}, {"member": "e⁻ + NbO(OH)2 → Nb(OH)2⁺ + O + 2 e⁻", "note": "ωB97M-V is 0.43 eV from CCSD(T) for this value, so the main value is unsure. CCSD(T) is unsure, since its triples move it by 0.61 eV for this value.", "ωB97M-V": 14.11, "PBE0-D3(BJ)": 14.17, "r²SCAN-D4": 14.74, "B2GP-PLYP-D3(BJ)": 14.46, "CCSD(T)": 14.54}, {"member": "e⁻ + TaO(OH)2 → Ta(OH)2⁺ + O + 2 e⁻", "note": "The singlet of Ta(OH)2⁺ lies too close to its triplet to be sure of its spin.", "ωB97M-V": 14.73, "PBE0-D3(BJ)": 14.66, "r²SCAN-D4": 14.94, "B2GP-PLYP-D3(BJ)": 14.91, "CCSD(T)": 14.9}, {"member": "e⁻ + MoO(OH)2 → Mo(OH)2⁺ + O + 2 e⁻", "note": "The singlet of MoO(OH)2 lies too close to its triplet to be sure of its spin.", "ωB97M-V": 13.69, "PBE0-D3(BJ)": 13.6, "r²SCAN-D4": 13.85, "B2GP-PLYP-D3(BJ)": 13.86, "CCSD(T)": 13.83}, {"member": "e⁻ + WO(OH)2 → W(OH)2⁺ + O + 2 e⁻", "note": "CCSD(T) is unsure, since its triples move it by 0.63 eV for this value.", "ωB97M-V": 14.58, "PBE0-D3(BJ)": 14.32, "r²SCAN-D4": 14.61, "B2GP-PLYP-D3(BJ)": 14.72, "CCSD(T)": 14.61}, {"member": "e⁻ + MnO(OH)2 → Mn(OH)2⁺ + O + 2 e⁻", "note": "ωB97M-V is 0.36 eV from CCSD(T) for this value, so the main value is unsure. CCSD(T) is unsure, since its triples move it by 0.76 eV for this value. Its own record has more doubts.", "ωB97M-V": 12.13, "PBE0-D3(BJ)": 12.15, "r²SCAN-D4": 12.77, "B2GP-PLYP-D3(BJ)": 11.62, "CCSD(T)": 12.49}, {"member": "e⁻ + FeO(OH)2 → Fe(OH)2⁺ + O + 2 e⁻", "note": "CCSD(T) is unsure, since its triples move it by 0.82 eV for this value. The double hybrid lies 0.70 eV outside the other functionals' range for this value. Either side may be wrong, as where one determinant describes a species badly. Its own record has more doubts.", "ωB97M-V": 11.65, "PBE0-D3(BJ)": 11.73, "r²SCAN-D4": 12.51, "B2GP-PLYP-D3(BJ)": 10.95, "CCSD(T)": 11.99}, {"member": "e⁻ + RuO(OH)2 → Ru(OH)2⁺ + O + 2 e⁻", "note": "The methods disagree on the spin of RuO(OH)2: the singlet is lower in ωB97M-V, by up to 0.05 eV. The relaxed RuO(OH)2 is taken as the triplet in every method. CCSD(T) is unsure, since its triples move it by 0.61 eV for this value. Its own record has more doubts.", "ωB97M-V": 13.15, "PBE0-D3(BJ)": 13.19, "r²SCAN-D4": 13.58, "B2GP-PLYP-D3(BJ)": 13.54, "CCSD(T)": 13.45}, {"member": "e⁻ + CoO(OH)2 → Co(OH)2⁺ + O + 2 e⁻", "note": "ωB97M-V is 0.58 eV from CCSD(T) for this value, so the main value is unsure. CCSD(T) is unsure, since its triples move it by 0.91 eV for this value.", "ωB97M-V": 11.42, "PBE0-D3(BJ)": 11.46, "r²SCAN-D4": 12.34, "B2GP-PLYP-D3(BJ)": 11.03, "CCSD(T)": 12.0}, {"member": "e⁻ + RhO(OH)2 → Rh(OH)2⁺ + O + 2 e⁻", "note": "ωB97M-V is 0.43 eV from CCSD(T) for this value, so the main value is unsure. The triplet of Rh(OH)2⁺ lies too close to its singlet to be sure of its spin.", "ωB97M-V": 12.65, "PBE0-D3(BJ)": 12.92, "r²SCAN-D4": 13.47, "B2GP-PLYP-D3(BJ)": 13.2, "CCSD(T)": 13.07}, {"member": "e⁻ + IrO(OH)2 → Ir(OH)2⁺ + O + 2 e⁻", "note": "The spin–orbit shift, which is only rough for a transition metal's ions, is 0.40 eV for this value.", "ωB97M-V": 13.23, "PBE0-D3(BJ)": 13.42, "r²SCAN-D4": 13.77, "B2GP-PLYP-D3(BJ)": 13.42, "CCSD(T)": 13.26}, {"member": "e⁻ + PtO(OH)2 → Pt(OH)2⁺ + O + 2 e⁻", "note": "The quartet of Pt(OH)2⁺ lies too close to its doublet to be sure of its spin.", "ωB97M-V": 12.45, "PBE0-D3(BJ)": 12.55, "r²SCAN-D4": 12.9, "B2GP-PLYP-D3(BJ)": 12.95, "CCSD(T)": 12.78}, {"member": "e⁻ + SiO(OH)2 → Si(OH)2⁺ + O + 2 e⁻", "ωB97M-V": 14.74, "PBE0-D3(BJ)": 14.55, "r²SCAN-D4": 14.67, "B2GP-PLYP-D3(BJ)": 14.71, "CCSD(T)": 14.86}, {"member": "e⁻ + GeO(OH)2 → Ge(OH)2⁺ + O + 2 e⁻", "ωB97M-V": 13.04, "PBE0-D3(BJ)": 12.97, "r²SCAN-D4": 13.11, "B2GP-PLYP-D3(BJ)": 13.18, "CCSD(T)": 13.37}, {"member": "e⁻ + SnO(OH)2 → Sn(OH)2⁺ + O + 2 e⁻", "ωB97M-V": 11.77, "PBE0-D3(BJ)": 11.64, "r²SCAN-D4": 11.8, "B2GP-PLYP-D3(BJ)": 11.87, "CCSD(T)": 12.06}, {"member": "e⁻ + PO(OH)2 → P(OH)2⁺ + O + 2 e⁻", "ωB97M-V": 12.33, "PBE0-D3(BJ)": 12.59, "r²SCAN-D4": 12.85, "B2GP-PLYP-D3(BJ)": 12.47, "CCSD(T)": 12.5}, {"member": "e⁻ + AsO(OH)2 → As(OH)2⁺ + O + 2 e⁻", "ωB97M-V": 10.98, "PBE0-D3(BJ)": 11.13, "r²SCAN-D4": 11.36, "B2GP-PLYP-D3(BJ)": 10.94, "CCSD(T)": 11.12}, {"member": "e⁻ + SbO(OH)2 → Sb(OH)2⁺ + O + 2 e⁻", "ωB97M-V": 10.65, "PBE0-D3(BJ)": 10.66, "r²SCAN-D4": 10.84, "B2GP-PLYP-D3(BJ)": 10.5, "CCSD(T)": 10.61}, {"member": "e⁻ + SeO(OH)2 → Se(OH)2⁺ + O + 2 e⁻", "ωB97M-V": 12.78, "PBE0-D3(BJ)": 12.74, "r²SCAN-D4": 12.9, "B2GP-PLYP-D3(BJ)": 12.79, "CCSD(T)": 12.96}, {"member": "e⁻ + TeO(OH)2 → Te(OH)2⁺ + O + 2 e⁻", "ωB97M-V": 12.39, "PBE0-D3(BJ)": 12.34, "r²SCAN-D4": 12.54, "B2GP-PLYP-D3(BJ)": 12.42, "CCSD(T)": 12.6}], "agreement": {"margin": 0.05, "all methods": {"on_each_member's_sign": {"agree": 22, "disagree": 0}, "on_each_pair's_order": {"agree": 203, "disagree": 19, "too_close_to_tell": 9}}, "PBE0-D3(BJ) against ωB97M-V": {"on_each_member's_sign": {"agree": 22, "disagree": 0}, "on_each_pair's_order": {"agree": 221, "disagree": 6, "too_close_to_tell": 4}, "mean_difference": 0.00136, "mean_absolute_difference_as_percent_of_the_mean_size": 0.9, "mean_absolute_difference_in_changes_between_members_as_percent_of_their_mean_size": 12.1}, "r²SCAN-D4 against ωB97M-V": {"on_each_member's_sign": {"agree": 22, "disagree": 0}, "on_each_pair's_order": {"agree": 211, "disagree": 13, "too_close_to_tell": 7}, "mean_difference": 0.366, "mean_absolute_difference_as_percent_of_the_mean_size": 2.9, "mean_absolute_difference_in_changes_between_members_as_percent_of_their_mean_size": 27.1}, "B2GP-PLYP-D3(BJ) against ωB97M-V": {"on_each_member's_sign": {"agree": 22, "disagree": 0}, "on_each_pair's_order": {"agree": 217, "disagree": 7, "too_close_to_tell": 7}, "mean_difference": 0.0818, "mean_absolute_difference_as_percent_of_the_mean_size": 1.9, "mean_absolute_difference_in_changes_between_members_as_percent_of_their_mean_size": 25.7}, "CCSD(T) against ωB97M-V": {"on_each_member's_sign": {"agree": 22, "disagree": 0}, "on_each_pair's_order": {"agree": 222, "disagree": 6, "too_close_to_tell": 3}, "mean_difference": 0.246, "mean_absolute_difference_as_percent_of_the_mean_size": 1.9, "mean_absolute_difference_in_changes_between_members_as_percent_of_their_mean_size": 14.4}}}, {"quantity": "the threshold at 0 K of dissociative attachment, with the electron on what remains, in eV"}]}